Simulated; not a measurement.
{"formula": "La2RuZn", "space_group": "P2_1/m", "property": "Bader charges", "method": {"name": "r²SCAN, with Bader's analysis of the density", "program": "our DFT code", "known_error": "In our tests on over 100 crystals, our DFT code's and VASP's mean charges of an element differed by 0.01 e in the median, and by about 0.3 e at most, in perchlorates, where our DFT code's match a calculation with all the electrons."}, "notes": ["A Bader charge is not an oxidation state: in a salt it's usually smaller, and in an alloy it also counts how the atoms share the space.", "Our own script averages the atoms' charges, and gives any maximum of the density on a bond between two like atoms of a non-metal or metalloid to those atoms.", "Electrons between the atoms, as in an electride, count as an atom's unless the density has a maximum there."], "values": {"mean_charges_e": {"La": 1.13, "Ru": -1.54, "Zn": -0.72}, "mean_basin_volumes_Å3": {"La": 25.2, "Ru": 27.3, "Zn": 23.8}}, "structure": {"cell": {"a": 6.233, "b": 4.042, "c": 8.605, "beta": 110.4}, "sites": [["La", "2e", 0.1842, 0.25, 0.4071], ["La", "2e", 0.7288, 0.25, 0.9524], ["Ru", "2e", 0.1105, 0.25, 0.7784], ["Zn", "2e", 0.6472, 0.25, 0.284]], "relaxed_in": "r²SCAN", "starting_structure": "a calculated one from the Open Quantum Materials Database"}, "ground_state": {"method": "r²SCAN", "program": "our DFT code", "energy_above_hull_meV_per_atom": 68, "magnetic_order": "none"}, "run_times": {"this_property": ["Our DFT code, r²SCAN single point with Bader charges (8 atoms, 420 k-points): 14 s on 16 vCPUs (AMD EPYC)."]}}